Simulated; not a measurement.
{"formula": "Nd5Pm3N8", "space_group": "R-3m", "property": "band gap", "method": {"name": "HSE06, without phonons or spin–orbit coupling", "program": "our DFT code", "known_error": "In our tests on six semiconductors with 4f electrons in the core, HSE06's gap was narrower than the measured one, mostly an edge of absorption, by 0.35 eV on average and by up to 0.6."}, "notes": ["Real 4f levels can lie within the gap, and absorb light below it.", "The remaining notes are on the crystal's structure and ground state.", "Nd and Pm are calculated as trivalent, with their 4f electrons held in the core, so those moments and levels are left out. Their PAW files are pslibrary's, regenerated with an added f projector that was set by agreement with VASP."], "structure": {"cell": {"a": 7.263, "c": 17.794}, "sites": [["Nd", "3a", 0, 0, 0], ["Nd", "3b", 0, 0, 0.5], ["Nd", "9d", 0.5, 0, 0.5], ["Pm", "9e", 0.5, 0, 0], ["N", "6c", 0, 0, 0.2507], ["N", "18h", 0.1662, 0.8338, 0.5838]], "relaxed_in": "r²SCAN", "starting_structure": "a calculated one from the Alexandria database"}, "values": {"band_gap_eV": 0.59, "gap_type": "direct", "valence_top_at": "Γ", "conduction_bottom_at": "Γ", "least_direct_gap_eV": 0.59}, "ground_state": {"method": "r²SCAN", "program": "our DFT code", "energy_above_hull_meV_per_atom": 1, "band_gap_eV": 0.13, "magnetic_order_without_4f_moments": "none"}, "run_times": {"this_property": ["Our DFT code, HSE06 single point (16 atoms, 4×4×4 k-mesh): 68 s on 16 vCPUs (Intel Xeon).", "Our DFT code, HSE06 single point with band energies (16 atoms, 4×4×4 k-mesh, bands at 3 k-points): 3.2 min on 16 vCPUs (Intel Xeon).", "Together these used 70 vCPU-minutes."]}}